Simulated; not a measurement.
{"material": "amorphous Co₆₆Hf₁₆Nb₁₁Ta₇", "nominal_atomic_percent": {"Co": 66.0, "Hf": 16.0, "Nb": 11.0, "Ta": 7.0}, "how_its_cells_were_made": "The learned potential PET-OMat-S 1.0 cooled 4 melts of about 100 atoms (starting temperature 1800 to 2200 K) at 14 to 49 K/ps, with its pressure corrected to DFT's, to 45% of their starting temperature, and then to 300 K in a few ps. VASP, in r²SCAN at one k-point, with collinear spin from a ferromagnetic start, then relaxed each glass's atoms and volume at 0 K. So fast a quench leaves more disorder than a real glass has, and the composition may really crystallise or unmix.", "cell": "Number 1 of 4. One cell's values scatter about the glass's.", "atoms_in_the_cell": {"Co": 66, "Hf": 16, "Nb": 11, "Ta": 7}, "structure": {"method": "A learned potential's quench, relaxed in r²SCAN by VASP.", "cubic_cell_side_angstrom": 11.077, "positions_angstrom": {"Co": [[4.51, 8.52, 0.12], [7.7, 2.01, 3.45], [8.84, 0.18, 0.04], [1.85, 2.8, 0.5], [0.18, 10.08, 4.24], [0.28, 6.01, 3.55], [0.27, 5.99, 7.61], [8.36, 3.87, 5.38], [6.04, 2.76, 9.55], [2.45, 10.93, 3.77], [1.6, 5.95, 5.57], [1.82, 8.24, 3.81], [5.7, 8.33, 6.45], [9.43, 0.59, 4.14], [2.64, 5.75, 3.24], [3.61, 1.88, 6.9], [5.16, 3.63, 7.37], [4.59, 6.53, 7.66], [4.37, 10.17, 7.02], [9.11, 2.51, 10.08], [8.93, 9.14, 4.05], [5.89, 9.36, 2.3], [8.21, 3.72, 1.12], [1.06, 9.88, 1.91], [2.59, 5.45, 7.77], [4.62, 10.91, 0.51], [8.06, 8.02, 5.97], [8.03, 1.27, 6.05], [2.35, 9.81, 5.72], [0.36, 9.9, 6.82], [7.21, 7.18, 8.14], [6.01, 5.12, 8.88], [8.51, 7.62, 10.35], [9.33, 1.63, 1.72], [0.74, 2.42, 9.29], [4.88, 8.7, 8.76], [5.88, 3.11, 2.36], [9.15, 10.03, 9.31], [4.48, 9.47, 4.37], [6.12, 7.06, 10.18], [1.25, 3.85, 4.3], [0.47, 9.79, 9.13], [2.75, 2.04, 4.7], [9.33, 10.21, 6.1], [10.56, 3.32, 0.6], [10.53, 4.89, 5.6], [0.89, 7.41, 9.97], [4.39, 0.55, 5.19], [8.95, 6.43, 4.27], [0.85, 0.89, 5.6], [10.04, 3.86, 7.85], [2.6, 0.75, 1.55], [2.72, 0.96, 10.29], [8.94, 5.94, 6.88], [7.65, 10.9, 2.29], [7.37, 6.09, 0.75], [1.03, 4.46, 1.92], [9.88, 10.4, 2.15], [5.9, 1.18, 7.08], [7.53, 0.86, 9.16], [6.45, 7.61, 4.13], [4.27, 2.28, 0.52], [3.1, 4.82, 0.7], [10.19, 2.36, 5.59], [5.02, 5.07, 3.91], [10.6, 8.09, 2.73]], "Hf": [[0.25, 0.68, 11.04], [9.86, 3.68, 3.3], [10.04, 1.05, 7.97], [3.87, 7.2, 5.05], [10.84, 7.77, 5.49], [8.5, 5.15, 9.58], [3.39, 3.3, 9.24], [0.78, 4.86, 9.93], [3.51, 6.48, 10.06], [2.15, 8.09, 7.72], [9.91, 5.92, 1.21], [7.24, 9.93, 7.74], [6.46, 5.61, 6.02], [6.89, 9.61, 10.84], [4.91, 6.73, 1.93], [6.78, 10.47, 4.79]], "Nb": [[6.83, 1.59, 0.51], [4.95, 0.45, 9.28], [10.38, 8.81, 0.21], [5.64, 4.4, 0.24], [7.28, 5.08, 3.08], [7.63, 3.08, 7.64], [0.63, 1.41, 2.96], [3.43, 9.35, 2.16], [9.93, 7.96, 8.27], [2.37, 9.52, 10.53], [2.04, 0.42, 8.05]], "Ta": [[4.96, 0.79, 2.75], [1.17, 3.23, 6.97], [7.97, 8.0, 2.1], [1.65, 7.1, 1.34], [3.51, 4.31, 5.66], [3.43, 3.41, 2.72], [5.88, 2.72, 4.97]]}}, "density": {"method": "The volume that VASP's r²SCAN gave after the learned potential's quench.", "known_error": "Against 31 measured amorphous metals it was 3% high on average, and its root-mean-square error in a change was 9%.", "g_per_cm3": 11.0}}